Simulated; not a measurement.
{"formula": "PdPt5B3", "space_group": "C2/m", "property": "electric field gradients and quadrupole couplings", "method": {"name": "r²SCAN", "program": "our DFT code", "known_error": "These runs use's own PAW data, which differ from the ground state's."}, "notes": ["The gradients are for atoms at rest. Vzz is the tensor's principal value of largest size. A coupling is the size of eQVzz/h, for the isotope's tabulated quadrupole moment Q (Stone, IAEA, INDC(NDS)-0833, 2021). A site's number counts its element's sites in the structure's order.", "Spin–orbit coupling is left out, which can move the gradients at and beside Pt. In our tests it moved some heavy elements' by next to nothing, and Bi's in Bi₂Se₃ by over half."], "caution": "Some of these results are doubtful; see the notes after them.", "structure": {"cell": {"a": 7.111, "b": 7.013, "c": 9.613, "beta": 90.58}, "sites": [["Pd", "4i", 0.2061, 0, 0.1689], ["Pt", "4g", 0, 0.3011, 0], ["Pt", "4i", 0.1901, 0, 0.8358], ["Pt", "4i", 0.1989, 0, 0.4972], ["Pt", "8j", 0.0161, 0.3013, 0.3321], ["B", "2a", 0, 0, 0], ["B", "2d", 0, 0.5, 0.5], ["B", "4i", 0.0061, 0, 0.6651], ["B", "4i", 0.4916, 0, 0.8341]], "relaxed_in": "r²SCAN", "starting_structure": "a calculated one from the Alexandria database"}, "values": {"sites": {"Pd": {"Vzz_1e21_V_per_m2": -3.66, "asymmetry": 0.8, "isotope": "105Pd", "quadrupole_coupling_size_MHz": 58.4, "highest_NQR_line_MHz": 16.0}, "Pt1": {"Vzz_1e21_V_per_m2": -12.7, "asymmetry": 0.43, "Vzz_axis": "along b (towards a neighbouring B)"}, "Pt2": {"Vzz_1e21_V_per_m2": 9.52, "asymmetry": 0.87, "Vzz_axis": "along c"}, "Pt3": {"Vzz_1e21_V_per_m2": -10.2, "asymmetry": 0.81, "Vzz_axis": "towards a neighbouring B"}, "Pt4": {"Vzz_1e21_V_per_m2": -12.0, "asymmetry": 0.56, "Vzz_axis": "along b (towards a neighbouring B)"}, "B1": {"Vzz_1e21_V_per_m2": 0.75, "asymmetry": 0.33, "isotope": "11B", "quadrupole_coupling_size_MHz": 0.74, "highest_NQR_line_MHz": 0.377}, "B2": {"Vzz_1e21_V_per_m2": -0.41, "asymmetry": 0.65, "isotope": "11B", "quadrupole_coupling_size_MHz": 0.399, "highest_NQR_line_MHz": 0.213}, "B3": {"Vzz_1e21_V_per_m2": 0.51, "asymmetry": 0.54, "isotope": "11B", "quadrupole_coupling_size_MHz": 0.499, "highest_NQR_line_MHz": 0.262}, "B4": {"Vzz_1e21_V_per_m2": -0.55, "asymmetry": 0.49, "isotope": "11B", "quadrupole_coupling_size_MHz": 0.535, "highest_NQR_line_MHz": 0.278}}}, "ground_state": {"method": "r²SCAN", "program": "our DFT code", "energy_above_hull_meV_per_atom": 54, "magnetic_order": "none"}, "notes_on_the_results": {"notes": ["By Löwdin's projections in our DFT code, Pt1's d orbitals hold 8.89 electrons, and dxy + dx²−y² − (dxz + dyz)/2 − dz² is +0.26, with z along the axis of Vzz; Pt3's d orbitals hold 8.89 electrons, and dxy + dx²−y² − (dxz + dyz)/2 − dz² is +0.24, with z along the axis of Vzz; Pt4's d orbitals hold 8.89 electrons, and dxy + dx²−y² − (dxz + dyz)/2 − dz² is +0.25, with z along the axis of Vzz. These counts move charge from anions to cations, so they compare only between sites with like neighbours, and to about 0.03 electron. A positive imbalance makes Vzz more positive, but uneven p orbitals, which aren't counted, often outweigh it.", "The gradient at Pd, Pt1, Pt2, Pt3 and Pt4 is what is left of large parts that cancel. In our repeats of gradients over 0.3 × 10²¹ V/m² that passed our other checks, our DFT code's and VASP's sizes differed by over a quarter at 3 of 36 sites of Pd.", "At Pd, B1, B2, B3 and B4, a coarser mesh of k-points may change the gradient by up to a quarter, or by 0.04 × 10²¹ V/m² where it is small.", "We haven't compared a gradient at Pt1, Pt2, Pt3 and Pt4 with measurement, so the known error doesn't cover it.", "Where the asymmetry is near 1, Vzz's sign and axis say little."]}, "run_times": {"this_property": ["Our DFT code, r²SCAN single point with electric field gradients (18 atoms, 784 k-points): 85 s on 16 vCPUs (Intel Xeon).", "Our DFT code, r²SCAN single point with electric field gradients on a coarser k-mesh as a check (18 atoms, 384 k-points): 91 s on 4 vCPUs (Intel Xeon).", "Our DFT code, r²SCAN single point (18 atoms, 384 k-points): 50 s on 16 vCPUs (Intel Xeon).", "Together these used 42 vCPU-minutes."]}}